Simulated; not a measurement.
{"material": "amorphous Sn₄₅In₃₅Zr₁₄Ge₆ oxide", "nominal_atomic_percent": {"Ge": 2.12, "In": 12.39, "O": 64.6, "Sn": 15.93, "Zr": 4.96}, "how_its_cells_were_made": "The learned potential PET-MAD-S 1.6 cooled 6 melts of about 98 atoms (starting temperature 3300 to 3800 K) at 72 to 84 K/ps, with its pressure corrected to DFT's, to 45% of their starting temperature, and then to 300 K in a few ps. VASP, in r²SCAN+rVV10 without spin, then relaxed each glass's atoms and volume at 0 K. Springs kept the hot anions from pairing. So fast a quench leaves more disorder than a real glass has, and the composition may really crystallise or unmix.", "cell": "Number 4 of 6. One cell's values scatter about the glass's.", "atoms_in_the_cell": {"Ge": 2, "In": 12, "O": 64, "Sn": 16, "Zr": 5}, "structure": {"method": "A learned potential's quench, last relaxed in r²SCAN+rVV10 by our DFT code.", "cubic_cell_side_angstrom": 10.788, "positions_angstrom": {"Ge": [[8.22, 2.31, 1.17], [9.03, 9.03, 7.94]], "In": [[4.92, 9.38, 0.66], [3.54, 7.45, 3.44], [8.94, 5.69, 9.31], [2.65, 0.51, 3.33], [0.19, 0.47, 6.53], [5.07, 1.91, 1.64], [5.64, 5.51, 8.07], [2.84, 4.25, 2.65], [3.5, 0.01, 8.86], [8.08, 2.92, 6.53], [0.89, 9.68, 10.72], [3.31, 3.71, 10.04]], "O": [[5.22, 7.97, 4.73], [4.04, 5.46, 4.23], [2.25, 3.18, 8.28], [6.71, 4.7, 6.16], [9.2, 4.06, 4.48], [8.48, 9.84, 3.65], [7.6, 9.73, 7.22], [3.8, 6.28, 7.47], [9.7, 6.8, 0.08], [9.84, 9.55, 1.05], [1.17, 5.53, 7.1], [6.93, 9.28, 1.45], [2.09, 6.27, 2.24], [4.29, 0.08, 2.03], [2.05, 0.44, 7.43], [10.25, 9.28, 6.49], [5.62, 10.42, 9.63], [10.36, 5.5, 2.31], [2.01, 7.14, 5.17], [7.94, 0.88, 0.02], [7.81, 6.8, 4.29], [9.51, 7.25, 7.78], [6.98, 5.54, 9.83], [4.64, 1.41, 7.79], [0.58, 0.5, 4.42], [1.33, 7.68, 10.59], [1.59, 3.81, 0.77], [6.54, 2.24, 5.23], [4.4, 4.4, 1.08], [7.11, 1.69, 2.5], [0.28, 8.27, 3.28], [7.69, 1.99, 8.36], [8.22, 4.14, 1.36], [10.0, 10.12, 8.94], [7.9, 8.48, 9.46], [1.0, 2.66, 6.01], [2.96, 9.36, 4.1], [6.84, 7.09, 7.33], [1.43, 4.6, 4.37], [2.63, 5.66, 10.05], [10.21, 2.03, 7.85], [4.51, 9.39, 7.32], [1.57, 2.43, 2.92], [0.68, 0.95, 10.19], [1.78, 8.38, 7.96], [10.15, 6.63, 5.34], [9.15, 1.49, 5.34], [9.7, 2.7, 0.05], [9.77, 1.85, 2.45], [4.99, 7.79, 2.05], [5.16, 3.74, 8.96], [3.05, 9.42, 10.28], [7.53, 6.74, 1.76], [10.79, 4.8, 9.55], [1.19, 0.06, 1.8], [6.11, 10.23, 4.36], [6.47, 2.89, 0.35], [3.65, 0.88, 5.19], [9.16, 4.59, 7.35], [3.97, 3.71, 6.08], [6.47, 4.68, 3.08], [4.98, 7.64, 9.58], [4.01, 1.74, 10.5], [4.27, 2.82, 3.33]], "Sn": [[2.83, 5.39, 5.92], [8.45, 5.27, 2.99], [8.41, 8.25, 0.59], [9.41, 1.2, 9.48], [0.82, 5.84, 0.4], [7.55, 0.79, 4.21], [6.15, 8.82, 8.36], [4.44, 9.78, 5.39], [0.62, 6.38, 3.75], [3.04, 2.05, 6.71], [0.6, 2.03, 1.1], [5.46, 3.88, 4.61], [0.58, 7.52, 6.69], [0.4, 3.82, 7.82], [2.97, 7.42, 9.21], [10.75, 2.66, 4.24]], "Zr": [[6.29, 4.97, 0.88], [10.4, 10.01, 3.02], [6.67, 8.33, 3.34], [8.26, 6.2, 6.17], [5.94, 1.84, 9.33]]}}, "density": {"method": "The volume that VASP's r²SCAN+rVV10 gave after the learned potential's quench.", "known_error": "It was 4% from the measured density (root mean square) in 45 oxide glasses and dense films.", "g_per_cm3": 6.48}, "thermal_conductivity": {"method": "Calculated by the harmonic theory of Allen and Feldman, in r²SCAN+rVV10 without spin, by our plane-wave PAW DFT code. That relaxed the cell's atoms again at its volume, to 0.003 eV/Å, and found its force constants by perturbation theory, at 500 eV and Γ. They were interpolated to 4×4×4 wavevectors, with the long-ranged forces of the Born charges. A mode's diffusivity sums its couplings to the others by the heat flux, and we gave that sum's delta function a Gaussian's standard deviation of 1.1 meV, which is four spacings of the lower half of the modes. The modes have Bose–Einstein statistics, and the structure is frozen at every temperature. Anharmonicity, the long free paths of sound waves, any electrons' heat and a film's interfaces are left out.", "known_error": "It usually reads low, and it failed its check on films. For about 55 bulk oxide glasses at room temperature, it gave a median 0.8 of the measured value, and 0.65 to 1.1 for eight in ten. About a quarter of those were measured as diffusivities, which we multiplied by our own heat capacities. For 19 oxide and nitride films the median was 0.8 too, but that range was 0.5 to 1.6, and it predicted the changes between one laboratory's films no better than assuming none. In–Zn and In–Ga–Zn oxides read 0.45 to 0.75, and no oxide of Hf or Zr could be checked. Other temperatures are nearly unchecked, and the cold values can be much lower still, as Si₃N₄'s was at 100 K.", "at_300_k_w_per_m_k": 0.853, "along_x_y_and_z_at_300_k_w_per_m_k": [0.932, 0.798, 0.827], "by_temperature_w_per_m_k": {"100 K": 0.446, "150 K": 0.606, "200 K": 0.718, "250 K": 0.797, "300 K": 0.853, "400 K": 0.92, "500 K": 0.957, "600 K": 0.979}}, "dielectric_response": {"method": "Perturbation theory in r²SCAN+rVV10 by our DFT code, on a shifted 2×2×2 mesh, with the ions' part from the harmonic modes at Γ. One soft mode can dominate that part in a cell.", "known_error": "These weren't themselves checked against measurements. In 356 oxide cells both constants were a median 2% above those of a method in VASP, whose static constant erred by about 25% against measured oxides. That one was 1.6 to 1.8 times too high for five of nine films with much La or Zr, and only 0.4 to 0.6 of the four highest measured constants, those of Nb₂O₅, SrTa₂O₆, LaLuO₃ and a bismuth borate.", "electronic_dielectric_constant": 4.33, "static_dielectric_constant": 16.8, "mean_born_charges_e": {"Ge": 3.74, "In": 3.37, "O": -2.17, "Sn": 4.15, "Zr": 4.91}}, "run_times": ["r²SCAN+rVV10 relaxation, perturbation theory with a field and Allen–Feldman sums in our DFT code (99 atoms): 569 s on 16 vCPUs (AMD EPYC)."]}